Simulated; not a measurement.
{"defect": "interstitial H", "place": "4.2 Å into the GaAs from interface 1, the (001) interface of GaAs under In₀.₅Ga₀.₅P", "stack": "In₀.₅Ga₀.₅P on GaAs(001)", "series": ["interstitial H in a stack of In₀.₅Ga₀.₅P on GaAs(001), by its depth at interface 1, the (001) interface of GaAs under In₀.₅Ga₀.₅P"], "model": "The clean cell has 192 atoms and is 11.3 × 11.3 Å in the plane. It repeats 18 Å of GaAs and 16 Å of In₀.₅Ga₀.₅P, with no vacuum. The cell is a coherent (001) superlattice of 18 Å of GaAs and 16 Å of In₀.₅Ga₀.₅P, with GaAs's r²SCAN lattice constant in the plane (a = 5.668 Å). The In₀.₅Ga₀.₅P is compressed by 0.2%. An alloy is ordered, so that each site's four neighbours have their sublattice's mean composition, and its band edges differ somewhat from a random one's. Both interfaces have Ga–P bonds. It was built from the ideal lattices, and r²SCAN relaxed its atoms and its period.", "method": "Plane-wave PAW DFT in our DFT code, with waves that fade out about a cutoff of 510 eV and end at 561, the one k-point (¼, ¼, ¼) and 0.01 eV of Gaussian smearing. The meta-GGA r²SCAN and the screened hybrid HSE06 each relaxed all the atoms, at a fixed lattice. The learned potential PET-MAD, which knows no charge, relaxed 74 starts near this site and proposed 32 forms. Rough neutral single points, and then the relaxed states' orbitals, suggested which charges could be stable with the Fermi level between about -0.2 and 1.5 eV on HSE06's scale below. No charge past ±4 was tried, nor past ±2 in a cell that differs from the clean one only by an O atom or an added H. r²SCAN relaxed the likeliest forms, and some that were built by rule, with the charge +1, 0 or −1. In each charge that it held, it also relaxed any new form among the lowest two that another learned potential found from those forms and 32 or more distortions. That search had two rounds, whose starts and forms are counted together, repeats included. The second had more and other distortions, and handed up to twice as many forms to r²SCAN. HSE06 relaxed the lowest of them and further starts, with the charge +1, 0 or −1. Each charge's lowest state was then solved again, in every functional, with a free spin and a search for lower electronic states. A charge counts only if it stays at the defect. Its periodic images are removed by this study's own solution of Komsa and Pasquarello's model, with a Gaussian charge and a fitted dipole between layers of calculated permittivity, lined up at the far atoms. As a check, HSE06 relaxed each state again in a cell of twice the area, without that search. A layer's band edges are calculated apart, in the same functional on a k-mesh, and lined up by the potential at its inner atoms. They are the bulk material's, and lack a thin layer's confinement, though a monolayer's are those of the lone sheet. A crystal's have r²SCAN's shift from spin–orbit coupling, which nothing else has, and a glass's lie in the tails of its bands. No energy has vibrations or temperature.", "known_errors": "Against 10 measured levels of dangling bonds at Si and SiC under SiO₂, HSE06 was 0.58 eV off on average (28% of the gap). That failed our check, as it did no better between like cases than predicting no change. On Si its +1/0 levels were on average 0.31 eV too low (28%), and its 0/−1 levels 0.13 eV too high (12%). On SiC those of a C adatom over a second-layer C, which may not be the measured centre, were 2.01 eV too high (62%). Against 46 measured levels of main-group defects in bulk crystals, placed in the middle of such stacks' channels, HSE06 gave a value for 43, and was 0.13 eV off on average (7% of the gap). That missed our marks, but beat predicting no change between like cases. Against 24 measured levels of transition metals placed likewise, HSE06 was 0.18 eV off on average (13% of the gap). That passed our check. Against 7 measured valence offsets of heterojunctions, HSE06 was 0.12 eV off on average (23% of their size). That missed our marks, but beat predicting no change between like cases. HSE06's isotropic hyperfine couplings were a median of 22% from 9 measured ones. That missed our marks, but beat predicting no change between like cases. A 4×4 k-mesh moved r²SCAN's formation energies of seven defects by up to 0.03 eV (about 1%) in a stack on Si that is 12 Å wide, and a Si vacancy's by 0.18 eV (about 5%) in one of 11 Å. The search for forms had one round unless the method says two, and it can miss a lower one, above all in a glass. After one round, a harder search put some charge over 0.1 eV lower in r²SCAN in 18 of 70 random defects, by 0.55 eV on average (19% of those formation energies) and up to 1.3. After two, a third round did so in 8 of 50 others, by 0.47 eV on average (23% of those formation energies) and up to 1.0. A state with fewer than two unpaired electrons had our DFT code's light search for lower electronic states, and its standard one lowered none of 180 such states. In 139 defects, VASP's r²SCAN levels on the same structures differed by 0.02 eV on average (0.8% of the first layer's HSE06 gap).", "conventions": "Edges, levels and orbitals count from each functional's own valence edge of GaAs, where that layer comes nearest to the defect. A formation energy has the Fermi level there, and exchanges atoms with H₂ molecules. Atoms keep their numbers in the clean stack. The near atoms' places count from the defect's centre, with z across the layers. Each is at its periodic image nearest that, so a bond may cross the cell's edge. An IAO charge is an atom's charge in our DFT code's intrinsic atomic orbitals. A distortion includes any shift of whole layers against each other, which so small a cell can exaggerate.", "band_edges_eV": {"HSE06": {"GaAs": {"valence": 0.0, "conduction": 1.25}, "In₀.₅Ga₀.₅P": {"valence": -0.35, "conduction": 1.4}}, "HISS": {"GaAs": {"valence": 0.0, "conduction": 1.62}, "In₀.₅Ga₀.₅P": {"valence": -0.38, "conduction": 1.76}}, "TASK": {"GaAs": {"valence": 0.0, "conduction": 1.56}, "In₀.₅Ga₀.₅P": {"valence": -0.33, "conduction": 1.79}}, "r²SCAN": {"GaAs": {"valence": 0.0, "conduction": 0.85}, "In₀.₅Ga₀.₅P": {"valence": -0.31, "conduction": 1.05}}, "G₀W₀ from HSE06, in the bulk crystal, on HSE06's scale, with no like correction to the defect's levels": {"known_error": "G₀W₀'s edges aren't shown to be better than the hybrids'. It has no vertex terms or vibrations, its gap of Si is 1.41 eV, or 26% over the 1.12 measured at room temperature, and a start from r²SCAN made seven crystals' gaps 6 to 15% narrower.", "GaAs": {"valence": -0.58, "conduction": 0.91}, "In₀.₅Ga₀.₅P": {"valence": -0.95, "conduction": 1.04}}}, "lowest held charges as the Fermi level rises through the gap of GaAs": {"HSE06": ["+1", "−1"], "HISS": ["+1", "−1"], "TASK": ["+1", "−1"], "r²SCAN": ["+1", "−1"]}, "charge_transition_levels": [{"charges": "+1/0", "eV": {"HSE06": 1.22, "HISS": 1.41, "TASK": 1.19, "r²SCAN": 0.93}, "against GaAs": {"in the gap": ["HSE06", "HISS", "TASK"], "over the conduction edge": ["r²SCAN"]}, "in_HSE06": {"both_charges_can_be_the_lowest": false, "mass_weighted_distortion_angstrom_root_u": 2.8, "from the edges of GaAs, eV": {"over_valence": 1.22, "under_conduction": 0.03}, "from the edges of In₀.₅Ga₀.₅P, eV": {"over_valence": 1.57, "under_conduction": 0.19}, "at the fixed atoms of charge +1": {"vertical_level_eV": 1.46, "relaxation_energy_eV": 0.24}, "at the fixed atoms of charge 0": {"vertical_level_eV": 0.86, "relaxation_energy_eV": 0.36}, "eV in a cell of twice the area": 1.27}}, {"charges": "+1/−1", "eV": {"HSE06": 0.81, "HISS": 1.04, "TASK": 0.78, "r²SCAN": 0.6}, "against GaAs": {"in the gap": ["HSE06", "HISS", "TASK", "r²SCAN"]}, "in_HSE06": {"both_charges_can_be_the_lowest": true, "mass_weighted_distortion_angstrom_root_u": 9.7, "note": "The two charges differ in their bonds, so the distortion and any relaxation energy include that rebonding, which may have a barrier.", "from the edges of GaAs, eV": {"over_valence": 0.81, "under_conduction": 0.44}, "from the edges of In₀.₅Ga₀.₅P, eV": {"over_valence": 1.17, "under_conduction": 0.59}, "eV in a cell of twice the area": 0.82}}, {"charges": "0/−1", "eV": {"HSE06": 0.41, "HISS": 0.67, "TASK": 0.37, "r²SCAN": 0.26}, "against GaAs": {"in the gap": ["HSE06", "HISS", "TASK", "r²SCAN"]}, "in_HSE06": {"both_charges_can_be_the_lowest": false, "mass_weighted_distortion_angstrom_root_u": 9.7, "note": "The two charges differ in their bonds, so the distortion and any relaxation energy include that rebonding, which may have a barrier.", "from the edges of GaAs, eV": {"over_valence": 0.41, "under_conduction": 0.84}, "from the edges of In₀.₅Ga₀.₅P, eV": {"over_valence": 0.76, "under_conduction": 1.0}, "eV in a cell of twice the area": 0.36}}], "U = E(q+1) + E(q−1) − 2E(q), in eV, by q": {"0": {"HSE06": -0.81, "HISS": -0.74, "TASK": -0.82, "r²SCAN": -0.67}}, "charge_states": [{"charge": "+1", "formation_energy_eV": {"HSE06": 0.8, "HISS": 0.64, "r²SCAN": 0.98}, "in_HSE06": {"net_spin_moment_mu_B": 0, "atoms": [{"atom": "H193", "bonds_angstrom": {"As73": 1.528, "Ga85": 1.891}, "bond_angles_degrees": [178.7], "iao_charge": -0.05}, {"atom": "As73", "bonds_angstrom": {"H193": 1.528, "Ga81": 2.466, "Ga65": 2.468, "Ga69": 2.47}, "bond_angles_degrees": [101.6, 101.9, 102.3, 115.5, 115.7, 116.4], "iao_charge": 0.11, "iao_charge_in_the_clean_stack": -0.08}, {"atom": "Ga85", "bonds_angstrom": {"H193": 1.891, "As93": 2.41, "As90": 2.411, "As78": 2.413}, "bond_angles_degrees": [95.0, 97.8, 97.9, 117.6, 117.7, 120.4], "iao_charge": 0.21, "iao_charge_in_the_clean_stack": 0.09}], "new_bonds_angstrom": {"As73–H193": 1.53, "Ga85–H193": 1.89}, "broken_bonds_angstrom": {"As73–Ga85": 3.42}, "largest_move_of_a_host_atom_angstrom": {"within 5 Å": 0.56, "beyond": 0.08}, "included_correction_for_periodic_images_eV": 0.04, "near_atoms_angstrom": {"H193": [-0.01, 0.01, -0.01], "As73": [-0.88, 0.89, -0.9], "Ga85": [1.07, -1.05, 1.12], "Ga81": [-2.16, 2.17, 0.78], "Ga65": [-2.17, -0.78, -2.17], "Ga69": [0.8, 2.19, -2.17], "As78": [2.21, -2.19, -0.68], "As90": [-0.7, -2.24, 2.24], "As93": [2.24, 0.73, 2.24], "As80": [-3.51, -2.15, -0.66], "As89": [-0.66, 3.49, 2.19], "As95": [-3.48, 0.69, 2.19], "As58": [-0.67, -2.16, -3.51], "As61": [2.17, 0.68, -3.51], "As77": [2.17, 3.53, -0.66], "Ga70": [0.73, -3.59, -2.09], "Ga82": [-2.08, -3.6, 0.72]}}, "change of HSE06's formation energy in a cell of twice the area, eV": 0.02, "higher_forms_without_the_electronic_search": {"r²SCAN": [{"eV_higher": 0.05, "net_spin_moment_mu_B": 0, "new_bonds_angstrom": {"Ga69–H193": 1.84, "As73–H193": 1.54}, "broken_bonds_angstrom": {"Ga69–As73": 3.38}}, {"eV_higher": 0.49, "net_spin_moment_mu_B": 0, "new_bonds_angstrom": {"As73–H193": 1.51}, "broken_bonds_angstrom": {"As73–Ga81": 3.06}}]}}, {"charge": "0", "formation_energy_eV": {"HSE06": 2.02, "HISS": 2.05, "r²SCAN": 1.91}, "in_HSE06": {"net_spin_moment_mu_B": 1, "atoms": [{"atom": "H193", "bonds_angstrom": {"Ga85": 1.673, "As73": 1.704}, "bond_angles_degrees": [178.4], "iao_charge": -0.07}, {"atom": "As73", "bonds_angstrom": {"H193": 1.704, "Ga81": 2.413, "Ga65": 2.424, "Ga69": 2.425}, "bond_angles_degrees": [98.8, 98.8, 99.3, 117.3, 117.4, 118.1], "iao_charge": -0.02, "iao_charge_in_the_clean_stack": -0.08}, {"atom": "Ga85", "bonds_angstrom": {"H193": 1.673, "As78": 2.429, "As90": 2.433, "As93": 2.435}, "bond_angles_degrees": [100.7, 103.5, 103.6, 114.7, 114.7, 116.7], "iao_charge": 0.06, "iao_charge_in_the_clean_stack": 0.09}], "new_bonds_angstrom": {"As73–H193": 1.7, "Ga85–H193": 1.67}, "broken_bonds_angstrom": {"As73–Ga85": 3.38}, "largest_move_of_a_host_atom_angstrom": {"within 5 Å": 0.56, "beyond": 0.1}, "hirshfeld_spins": {"As73": 0.33, "Ga85": 0.19, "H193": 0.05}, "hyperfine_couplings_MHz": [{"atom": "Ga85", "isotope": "Ga-69", "isotropic": 1067.6, "principal_values": [1002.3, 1002.4, 1198.0]}, {"atom": "As73", "isotope": "As-75", "isotropic": 328.3, "principal_values": [202.9, 203.6, 578.5]}, {"atom": "As78", "isotope": "As-75", "isotropic": 71.8, "principal_values": [64.2, 67.1, 83.9]}, {"atom": "As90", "isotope": "As-75", "isotropic": 37.1, "principal_values": [28.3, 30.5, 52.5]}], "localised_orbitals": [{"eV": 0.92, "spin": "up", "filling": 1.0, "share_on_the_near_atoms": 0.7, "largest_shares": {"As73": 0.27, "H193": 0.15, "Ga85": 0.12}}], "included_correction_for_periodic_images_eV": 0.0, "near_atoms_angstrom": {"H193": [0.0, 0.0, 0.0], "Ga85": [0.96, -0.94, 1.0], "As73": [-0.98, 0.99, -0.98], "Ga81": [-2.16, 2.18, 0.75], "Ga65": [-2.18, -0.74, -2.18], "Ga69": [0.76, 2.2, -2.17], "As78": [2.22, -2.2, -0.65], "As90": [-0.66, -2.25, 2.26], "As93": [2.26, 0.69, 2.25], "As80": [-3.5, -2.15, -0.65], "As95": [-3.47, 0.69, 2.18], "As89": [-0.66, 3.47, 2.18], "As58": [-0.67, -2.15, -3.49], "As61": [2.16, 0.69, -3.5], "As77": [2.16, 3.52, -0.65], "Ga70": [0.75, -3.57, -2.06], "Ga82": [-2.07, -3.58, 0.75]}}, "change of HSE06's formation energy in a cell of twice the area, eV": 0.07, "higher_forms_without_the_electronic_search": {"HSE06": [{"eV_higher": 0.1, "net_spin_moment_mu_B": 1, "new_bonds_angstrom": {"As73–H193": 1.62}}], "r²SCAN": [{"eV_higher": 0.13, "net_spin_moment_mu_B": 1, "new_bonds_angstrom": {"Ga69–H193": 1.65, "As73–H193": 1.74}, "broken_bonds_angstrom": {"Ga69–As73": 3.39}}, {"eV_higher": 0.18, "net_spin_moment_mu_B": 1, "new_bonds_angstrom": {"As58–H193": 1.62}}, {"eV_higher": 0.23, "net_spin_moment_mu_B": 1, "new_bonds_angstrom": {"Ga83–H193": 1.82}}, {"eV_higher": 0.26, "net_spin_moment_mu_B": 1, "new_bonds_angstrom": {"As73–H193": 1.51}, "broken_bonds_angstrom": {"As73–Ga85": 3.79}}, {"eV_higher": 0.31, "net_spin_moment_mu_B": 1, "new_bonds_angstrom": {"As73–H193": 1.52}, "broken_bonds_angstrom": {"Ga65–As73": 3.75}}]}}, {"charge": "−1", "formation_energy_eV": {"HSE06": 2.43, "HISS": 2.71, "r²SCAN": 2.18}, "in_HSE06": {"net_spin_moment_mu_B": 0, "atoms": [{"atom": "H193", "bonds_angstrom": {"Ga83": 1.67}, "iao_charge": -0.19}, {"atom": "Ga83", "bonds_angstrom": {"H193": 1.67, "As93": 2.43, "As77": 2.434, "As75": 2.435}, "bond_angles_degrees": [86.9, 86.9, 88.1, 119.0, 119.3, 121.0], "iao_charge": 0.07, "iao_charge_in_the_clean_stack": 0.08}, {"atom": "As91", "bonds_angstrom": {"Ga100": 2.44, "Ga103": 2.446, "Ga88": 2.452}, "bond_angles_degrees": [102.5, 103.1, 104.0], "iao_charge": -0.15, "iao_charge_in_the_clean_stack": -0.08}], "new_bonds_angstrom": {"Ga83–H193": 1.67}, "broken_bonds_angstrom": {"Ga83–As91": 2.87}, "largest_move_of_a_host_atom_angstrom": {"within 5 Å": 0.66, "beyond": 0.12}, "included_correction_for_periodic_images_eV": 0.04, "near_atoms_angstrom": {"As73": [-0.66, 0.68, -0.64], "Ga85": [0.77, -0.72, 0.81], "H193": [2.25, 0.76, -0.62], "Ga65": [-2.07, -0.72, -2.06], "Ga69": [0.78, 2.11, -2.04], "Ga81": [-2.09, 2.1, 0.74], "As78": [2.18, -2.15, -0.64], "As90": [-0.69, -2.19, 2.18], "As93": [2.15, 0.67, 2.28], "Ga83": [3.21, 1.72, 0.36], "As58": [-0.65, -2.14, -3.49], "As80": [-3.49, -2.15, -0.65], "As89": [-0.67, 3.5, 2.18], "As61": [2.18, 0.69, -3.5], "As95": [-3.48, 0.72, 2.21], "Ga70": [0.77, -3.56, -2.06], "Ga82": [-2.09, -3.58, 0.75], "As77": [2.13, 3.64, -0.69], "As75": [5.12, 0.64, -0.69], "As91": [4.85, 3.35, 2.06], "Ga103": [-4.97, 2.15, 3.56], "Ga88": [-4.98, 4.86, 0.85], "Ga100": [3.64, 4.87, 3.53]}}, "change of HSE06's formation energy in a cell of twice the area, eV": 0.03, "higher_forms_without_the_electronic_search": {"r²SCAN": [{"eV_higher": 0.79, "net_spin_moment_mu_B": 0, "new_bonds_angstrom": {"As58–H193": 1.66}}, {"eV_higher": 1.0, "net_spin_moment_mu_B": 0, "new_bonds_angstrom": {"Ga85–H193": 1.54}, "broken_bonds_angstrom": {"As73–Ga85": 3.77}}]}}], "agreement_of_the_functionals": {"formation_energies_of_one_sign": "3 of 3"}, "run_times": ["r²SCAN relaxation in our DFT code (192 atoms): 93 s on 16 vCPUs (AMD EPYC).", "search of the defect's forms with the learned potential PET-MAD, 2 runs (193 atoms): 157 to 185 s each on 16 vCPUs (AMD EPYC, Intel Xeon).", "r²SCAN single point with a search for lower states in our DFT code (192 atoms): 129 s on 32 vCPUs (AMD EPYC).", "r²SCAN rough single points on the proposed forms in our DFT code, 8 runs (193 atoms): 222 to 309 s each on 16 vCPUs (AMD EPYC 9755, Intel Xeon 6975P-C).", "r²SCAN relaxation in our DFT code, 32 runs (193 atoms): 12 to 28 s each on one H100.", "relaxations with a learned potential, and not DFT, 6 runs (193 atoms): 5 to 13 s each on one shared H100.", "r²SCAN single point with a search for lower states in our DFT code, 3 runs (193 atoms): 16 to 20 s each on one H100.", "HSE06 relaxation in our DFT code (192 atoms): 200 s on 32 vCPUs (AMD EPYC).", "HSE06 single point with a search for lower states in our DFT code (192 atoms): 57 s on one H200.", "HSE06 relaxation in our DFT code, 8 runs (193 to 385 atoms): 19 to 103 s each on one H100.", "HSE06 single point with a search for lower states in our DFT code, 5 runs (193 atoms): 50 to 71 s each on one H100.", "HISS single point with a search for lower states in our DFT code, 3 runs (193 atoms): 69 to 85 s each on one H100.", "HISS single point with a search for lower states in our DFT code (192 atoms): 77 s on one H200.", "TASK single point with a search for lower states in our DFT code, 3 runs (193 atoms): 15 to 20 s each on one H100.", "TASK single point with a search for lower states in our DFT code (192 atoms): 100 s on 32 vCPUs (AMD EPYC)."]}